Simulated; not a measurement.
{"formula": "AgZnGaTe3", "space_group": "Cm", "property": "point defect", "of": {"defect": "Ho on Ag's site"}, "method": {"name": "r²SCAN+rVV10 supercell at one k-point, searched from several starting structures in PBEsol, corrected for its size, and set against HSE06's band edges, with the 4f electrons of Ho held in the core, as many as Ho³⁺ has", "program": "VASP 6.6.1, with our DFT code for the band edges and the permittivity, and pydefect 0.10.1 for the correction", "known_error": "This sort of defect wasn't checked systematically, but donors' levels deeper than 0.1 eV were 0.4 eV from measured ones on average, and anion vacancies' 0.6 eV; any level at which the 4f shell of Ho gains or loses an electron is missing, and so is any charge that needs one; formation energies were 0.5 eV off for Schottky and Frenkel pairs, nearly all in halides, and a like calculation of neutral oxygen vacancies was 0.8 eV off."}, "notes": ["Charges from +2 to 0 were calculated, in a supercell of 48 atoms whose images lie 10.7 Å apart. There, at one mean-value k-point, away from Γ, VASP relaxed eleven defect structures with PBEsol, and then, with r²SCAN+rVV10, the best at each charge that the defect held. A relaxation stops, often at its first step in the second functional, once it is predicted to gain under 4 meV more in the first or 8 meV in the second, and that gain is counted. One that runs out of steps may have up to 50 meV left. The size correction (after Kumagai and Oba) uses a static permittivity of 10.5 to 11.2 by axis, from our DFT code's perturbation theory with r²SCAN. That functional gives this crystal a direct gap of only 0.53 eV, so the permittivity is a rough one, from a coarse k-mesh that avoids the points of high symmetry.", "Only the nearest neighbours are listed, so longer bonds may be left out.", "The remaining notes are on the crystal's structure and ground state.", "r²SCAN+rVV10 puts Cu's and Ag's filled d levels too high, so such a compound's gap is typically 0.6 to 1.1 eV too narrow, and can close.", "With spin–orbit coupling a gap in r²SCAN+rVV10 is usually too narrow, so it needn't be nearer the real one than the gap without."], "caution": "Some of these results are doubtful; see the notes after them.", "values": {"host_band_gap_eV": 0.98, "stable_charges": [2, 0], "further_charges_may_be_stable": true, "transition_levels": [{"charges": "+2/0", "above_valence_band_eV": 0.72, "below_conduction_band_eV": 0.26}], "formation_energy_with_fermi_level_at_valence_band_top_eV": {"+2": 1.67, "+1": 2.5, "0": 3.1}, "formation_energy_with_fermi_level_in_mid_gap_eV": 2.64, "growth_for_these_energies": {"favours_the_defect": "most", "chemical_potentials_from_elements_at_0_K_eV": {"Ho": -3.63, "Ag": 0.0}, "in_equilibrium_with": ["the phases into which the crystal would decompose, in its place", "elemental Ag", "solid ZnTe from the Materials Project", "solid AgGaTe₂ from the Materials Project", "solid Ho₂Te₃ from the Materials Project", "solid ZnGa₂Te₄ from the Materials Project"]}, "capture_of_a_carrier": {"charge_before": 0, "captures": "hole", "zero_phonon_line_eV": 0.6, "relaxation_energy_eV": 0.59, "mean_phonon_energy_meV": 9, "huang_rhys_factor": 64.9, "classical_barrier_to_nonradiative_capture_eV": 0.0, "emission_peak_if_radiative_eV": null, "emission_width_at_300_K_eV": null}}, "structure": {"cell": {"a": 14.475, "b": 4.325, "c": 6.264, "beta": 115.54}, "sites": [["Ag", "2a", 0, 0, 0], ["Zn", "2a", 0.3327, 0, 0.3272], ["Ga", "2a", 0.6645, 0, 0.6748], ["Te", "2a", 0.1719, 0, 0.4286], ["Te", "2a", 0.4971, 0, 0.7254], ["Te", "2a", 0.8269, 0, 0.0819]], "relaxed_in": "r²SCAN+rVV10", "starting_structure": "a calculated one, made by putting other elements into a structure from the Materials Project or the Crystallography Open Database and relaxing it with the learned potential PET-OMat"}, "ground_state": {"method": "r²SCAN+rVV10", "program": "our DFT code", "energy_above_hull_meV_per_atom": 17, "magnetic_order": "none"}, "notes_on_the_results": {"notes": ["Aligned by the mean electrostatic potential, HSE06's valence-band top lies 0.27 eV below r²SCAN+rVV10's, and its conduction-band bottom 0.22 eV above r²SCAN+rVV10's, whose gap is 0.49 eV with the supercell's settings. These values leave out spin–orbit coupling, which narrows the ground state's gap by 0.11 eV. Unless it is said below, a deep level stays put while those edges move, so its depth changes by that edge's shift.", "The level (+2/0) takes more than one electron at once (negative U), and there the charge +1 lies 0.11 eV higher.", "At a charge of +2, it has 4 Te at 2.87 to 2.96 Å, where Ag had 4 Te at 2.76 Å. At a charge of 0, it has 5 Te at 2.86 to 3.21 Å and 1 Ag at 3.46 Å, where Ag had 4 Te at 2.76 Å, and lies 0.9 Å off the site, and one Te atom has moved 1.2 Å towards the defect's site.", "These energies put the crystal 17 meV per atom above its competing phases of other formulas, which is within the functional's error, so it is taken as level with them, which narrows the chemical potentials' range or fixes them.", "At a charge of 0 the defect can capture a hole from the valence-band top, which frees 0.60 eV. The atoms then move, by 16.2 amu^½ Å in mass-weighted distance, and give 0.59 eV to phonons, so the emission peaks at 0.01 eV. By the forces that set off that motion, the phonons' mean energy is 9 meV, and so the Huang–Rhys factor is 65. That makes the band 0.17 eV wide at half its height in the cold, and 0.41 eV at 300 K. The two states' parabolas cross 0.00 eV up, which is the classical barrier to capture without light. Any error in HSE06's gap passes into these energies. This capture is at the level (+1/0), 0.60 eV above the valence-band top and 0.37 eV below the conduction-band bottom. That isn't among the levels above, since the state at a charge of +1 misses being stable by 0.11 eV where it comes nearest. In that state, with one unpaired electron and 66% of the atoms' spin on one Ho, one Ga and one Te, it has 4 Te at 2.84 to 2.96 Å, where Ag had 4 Te at 2.76 Å, and lies 0.4 Å off the site. Stiff modes rule the phonons' mean energy, so the Huang–Rhys factor is a lower bound. This isn't the light of a transition within Ho's own d or f shells, which wasn't calculated. By these energies so much of what the capture frees goes to phonons that it would hardly give light, so its peak and width are only for information. In our tests in GaN, this method's emission peaks were 0.15 to 0.9 eV too low.", "The 4f electrons of Ho are held in the core, so any band edge, level or trapping that they would bring is left out. No run was made at a negative charge, since the search stops where PBEsol shows no level of the defect's own for more electrons, so such a state isn't ruled out.", "These further numbers aren't settled. At a charge of +1 the search for a trapped electron found one that is bound by 0.13 eV, but only 24% of it lies on its leading atom. The distortion that traps the electron costs 0.32 eV, so that its light would peak at 0.52 eV."]}, "run_times": {"this_property": ["Our DFT code, r²SCAN single point, 2 runs (6 atoms): 7 s (48 k-points) and 25 s (192 k-points) on 4 vCPUs (Intel Xeon).", "Our DFT code, r²SCAN single point with band energies, 3 runs (6 atoms, 135 k-points): from 12 s (bands at 4 k-points) to 43 s (bands at 204 k-points) on 4 vCPUs (Intel Xeon 6975P-C), summing to 71 s.", "Our DFT code, HSE06 single point with band energies (6 atoms, 100 k-points, bands at 3 k-points): 87 s on 16 vCPUs (AMD EPYC).", "Our DFT code, HSE06 single point (6 atoms, 100 k-points): 37 s on 16 vCPUs (AMD EPYC 9R45).", "Our DFT code, r²SCAN DFPT permittivity and Born charges with their ground state (6 atoms, 48 k-points): 2.8 min on 4 vCPUs (AMD EPYC 9R45).", "Our DFT code, r²SCAN DFPT Γ-point phonons with their ground state (6 atoms, 48 k-points): 9.1 min on 4 vCPUs (AMD EPYC 9R45).", "pydefect, finite-size charge corrections, 18 runs: 2 to 4 s each on 4 vCPUs (AMD EPYC), summing to 38 s.", "Its runs, timed or not, include those on the perfect crystal, and any on an element, but not those behind its hull of competing phases."]}}